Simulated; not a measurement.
{"formula": "Sr2(PO4)I", "space_group": "P2_1/c", "property": "elastic stiffness", "method": {"name": "r²SCAN, from the stresses under strains of about 1% with the atoms relaxed, at 0 K", "program": "dft", "known_error": "In our tests of r²SCAN on semiconductors and insulators without moments, the bulk modulus was typically 6% from the measured one (167 crystals), and the shear modulus 4%, mostly too high (57)."}, "notes": ["The constants are the independent ones, in Voigt's notation, with x along a and y in the plane of a and b.", "The first three moduli are a polycrystal's, as Hill's means of Reuss's and Voigt's bounds, and they give the sound speeds and the Debye temperature. The hydrostatic bulk modulus is a single crystal's, in the limit of zero pressure. The minimum conductivity is Cahill's estimate of what vibrations alone would carry in the same solid fully disordered, at high temperature, and isn't the crystal's.", "An elastically stable crystal can still have unstable vibrations.", "The values leave out spin–orbit coupling.", "The remaining notes are on the crystal's structure and ground state.", "The gap in r²SCAN is typically 20 to 30% too narrow, by our tests.", "With spin–orbit coupling a gap in r²SCAN is usually too narrow, so it needn't be nearer the real one than the gap without."], "caution": "Some of these results are doubtful; see the notes after them.", "values": {"bulk_modulus_GPa": 33.4, "shear_modulus_GPa": 18.0, "young_modulus_GPa": 45.7, "poisson_ratio": 0.27, "elastically_stable": true, "elastic_constants_GPa": {"C11": 37.0, "C12": 12.1, "C13": 21.8, "C22": 94.6, "C23": 35.0, "C33": 60.2, "C44": 32.5, "C55": 18.0, "C66": 12.1, "C15": 3.0, "C25": -5.6, "C35": -5.9, "C46": -8.2}, "density_g_per_cm3": 4.13, "hydrostatic_bulk_modulus_GPa": 30.2, "bulk_modulus_bounds_GPa": [30.2, 36.6], "shear_modulus_bounds_GPa": [15.2, 20.7], "universal_anisotropy_index": 2.0, "bulk_over_shear_modulus": 1.86, "young_moduli_along_x_y_z_GPa": [27.6, 74.0, 36.9], "linear_compressibilities_along_x_y_z_per_TPa": [22.1, 5.8, 5.23], "longitudinal_sound_speed_km_per_s": 3.73, "transverse_sound_speed_km_per_s": 2.09, "mean_sound_speed_km_per_s": 2.32, "debye_temperature_K": 255, "minimum_lattice_thermal_conductivity_W_per_m_K": 0.6}, "structure": {"cell": {"a": 9.157, "b": 8.93, "c": 8.436, "beta": 112.09}, "sites": [["Sr", "4e", 0.1475, 0.1954, 0.0381], ["Sr", "4e", 0.2463, 0.6718, 0.9495], ["P", "4e", 0.0415, 0.5531, 0.2417], ["O", "4e", 0.0684, 0.1121, 0.7113], ["O", "4e", 0.1039, 0.5824, 0.4365], ["O", "4e", 0.1238, 0.6656, 0.1646], ["O", "4e", 0.139, 0.0825, 0.3346], ["I", "4e", 0.4912, 0.0998, 0.743]], "relaxed_in": "r²SCAN", "starting_structure": "a calculated one from the Materials Project"}, "ground_state": {"method": "r²SCAN", "program": "dft", "energy_above_hull_meV_per_atom": 0, "magnetic_order": "none"}, "notes_on_the_results": {"notes": ["The crystal is so anisotropic that its polycrystal's shear modulus, and what follows from that, is only a rough guide.", "The remaining notes are on the crystal's structure and ground state.", "The ground state's band edges weren't searched for again with spin–orbit coupling, so its gap with that may be too wide."]}, "run_times": {"this_property": ["r²SCAN relaxation in a fixed cell for the elastic constants, 9 runs (32 atoms, 36 k-points): from 25 s to 55 s (both of those: 5 steps) on 16 vCPUs (AMD EPYC), summing to 5.4 min."]}}